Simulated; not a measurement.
{"formula": "TaV5S2", "space_group": "Immm", "property": "plasma frequency and Fermi velocity", "method": {"name": "r²SCAN", "program": "The DFT code and BoltzTraP2 26.3.1", "known_error": "In our tests on 28 metals, its plasma frequencies missed the measured ones by 13% in the median and were mostly too high, most of all in the magnets Fe and FeSn, at 1.7 and 2.6 times the measured."}, "notes": ["BoltzTraP2 interpolated the bands from 359 irreducible k-points. The sums over the Fermi surface are at 300 K, without spin–orbit coupling. The plasma frequency is Drude's, unscreened. All electrons are taken to have one mean free path λ, which isn't calculated. Correlations that make electrons heavier are left out.", "These are the figures of the magnetic order that is given, and can change much with that order."], "caution": "The crystal's structure or ground state is in some doubt; see the notes after the results.", "structure": {"cell": {"a": 3.119, "b": 6.133, "c": 11.557}, "sites": [["Ta", "2a", 0, 0, 0], ["V", "2d", 0.5, 0, 0.5], ["V", "8l", 0, 0.2478, 0.3648], ["S", "4j", 0.5, 0, 0.2873]], "relaxed_in": "r²SCAN", "starting_structure": "a calculated one from the Alexandria database"}, "values": {"plasma_frequency_eV": 3.04, "rms_fermi_velocity_1e5_m_per_s": 2.58, "resistivity_times_mean_free_path_1e-16_ohm_m2": 15.4, "lowest_plasma_frequency_eV": 1.68, "highest_plasma_frequency_eV": 4.05, "resistivity_times_mean_free_path_along_best_axis_1e-16_ohm_m2": 8.98, "resistivity_times_mean_free_path_along_worst_axis_1e-16_ohm_m2": 48.6}, "ground_state": {"method": "r²SCAN", "program": "dft", "energy_above_hull_meV_per_atom": 146, "magnetic_order": "antiferromagnetic", "kind_of_order_is_decided_in_this_method": false}, "notes_on_the_results": {"notes": ["The plasma frequency is 4.05 eV along b, 2.91 along a and 1.68 along c, with a root mean square of 3.04. On their own k-mesh, these sums have 0.73 states per eV and atom at the Fermi level.", "The resistivity times λ is 8.98 × 10⁻¹⁶ Ω m² along b, 16.0 along a and 48.6 along c, with a harmonic mean of 15.4.", "The remaining notes are on the crystal's structure and ground state.", "The magnetic order is undecided, since the lowest states are too close to rank with confidence. DFT often gives a metal weak moments that the real one lacks, so this one's may not be real."]}, "run_times": {"this_property": ["r²SCAN single point with band energies, 3 runs (8 atoms, 960 k-points, spin-polarised): from 25 s (bands at 123 k-points) to 37 s (bands at 320 k-points) on 16 vCPUs (AMD EPYC), summing to 95 s.", "BoltzTraP2, band interpolation and Boltzmann transport, 2 runs (8 atoms, 14 bands): 6 s (123 irreducible k-points) and 6 s (359 irreducible k-points) on 4 vCPUs (Intel Xeon).", "Together these used 26 vCPU-minutes."]}}